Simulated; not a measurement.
{"formula": "ScRh2Zn", "space_group": "P4/mmm", "property": "plasma frequency and Fermi velocity", "method": {"name": "r²SCAN", "program": "The DFT code and BoltzTraP2 26.3.1", "known_error": "In our tests on 28 metals, its plasma frequencies missed the measured ones by 13% in the median and were mostly too high, most of all in the magnets Fe and FeSn, at 1.7 and 2.6 times the measured."}, "notes": ["BoltzTraP2 interpolated the bands from 312 irreducible k-points. The sums over the Fermi surface are at 300 K, without spin–orbit coupling. The plasma frequency is Drude's, unscreened. All electrons are taken to have one mean free path λ, which isn't calculated. Correlations that make electrons heavier are left out."], "structure": {"cell": {"a": 3.136, "c": 6.029}, "sites": [["Sc", "1a", 0, 0, 0], ["Rh", "2h", 0.5, 0.5, 0.2648], ["Zn", "1b", 0, 0, 0.5]], "relaxed_in": "r²SCAN", "starting_structure": "a calculated one from the Open Quantum Materials Database"}, "values": {"plasma_frequency_eV": 5.08, "rms_fermi_velocity_1e5_m_per_s": 6.65, "resistivity_times_mean_free_path_1e-16_ohm_m2": 13.2, "lowest_plasma_frequency_eV": 4.75, "highest_plasma_frequency_eV": 5.69, "resistivity_times_mean_free_path_along_best_axis_1e-16_ohm_m2": 10.6, "resistivity_times_mean_free_path_along_worst_axis_1e-16_ohm_m2": 15.0}, "ground_state": {"method": "r²SCAN", "program": "dft", "energy_above_hull_meV_per_atom": 22, "magnetic_order": "none"}, "notes_on_the_results": {"notes": ["The plasma frequency is 4.75 eV in the ab plane and 5.69 along c, with a root mean square of 5.08. On their own k-mesh, these sums have 0.33 states per eV and atom at the Fermi level.", "The resistivity times λ is 15.0 × 10⁻¹⁶ Ω m² in the ab plane and 10.6 along c, with a harmonic mean of 13.2.", "The remaining notes are on the crystal's structure and ground state.", "The crystal lies 22 meV per atom above another structure of this formula, one from OQMD in space group P4/mmm too but with its atoms arranged differently."]}, "run_times": {"this_property": ["r²SCAN single point with band energies, 3 runs (4 atoms, 810 k-points): from 6 s (bands at 126 k-points) to 11 s (bands at 320 k-points) on 4 vCPUs (Intel Xeon), summing to 24 s.", "BoltzTraP2, band interpolation and Boltzmann transport, 2 runs (4 atoms, 5 bands): 11 s (312 irreducible k-points) and 12 s (126 irreducible k-points) on 4 vCPUs (AMD EPYC).", "Together these used 3.1 vCPU-minutes."]}}